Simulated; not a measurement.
{"formula": "Ca2GaRhO5", "space_group": "Cmc2_1", "property": "infrared spectrum", "method": {"name": "r²SCAN, from the harmonic vibrations at Γ and the Born charges", "program": "dft", "known_error": "In our tests of r²SCAN on 200 measured infrared and Raman lines of 41 crystals, half of the frequencies were within 1.6% and nine in ten within 7%, soft ones worst, but no intensity was compared with a measurement."}, "notes": ["By symmetry, the optical modes are 9A2, seen in Raman spectra alone; and 17A1 + 8B1 + 17B2, seen in both Raman and infrared spectra.", "Only a few kinds of bond are examined in naming a mode's motion, so it may also stretch others.", "The lines are at their harmonic, transverse frequencies. Stability away from Γ wasn't calculated. Intensities are areas, averaged over directions and for a mole of the formula as it's written. A relative one has the largest as 100, and is null where symmetry forbids the line. Brackets give the direction of the field that is absorbed. Only the main shares of the kinetic energy are given.", "The remaining notes are on the crystal's structure and ground state.", "In our tests on compounds of Rh, Ir, Pd, Pt or Au with oxygen or a halogen, the gap in r²SCAN was typically 30 to 50% narrower than HSE06's, which may itself be too wide."], "caution": "Some of these results are doubtful; see the notes after them.", "values": {"infrared_active_lines": 42, "strongest_line_cm-1": 439, "its_intensity_km_per_mol": 1204, "total_intensity_km_per_mol": 5995, "highest_polar_longitudinal_frequency_cm-1": 700, "lines": [{"frequency_cm-1": 63, "symmetry": "A2", "relative_intensity": null, "raman_active": true, "kinetic_energy": "Rh 35%, O 28%, Ca 27%"}, {"frequency_cm-1": 74, "symmetry": "A1 (∥ c)", "relative_intensity": 2, "raman_active": true, "kinetic_energy": "Ga 41%, Rh 24%, Ca 17%"}, {"frequency_cm-1": 116, "symmetry": "A2", "relative_intensity": null, "raman_active": true, "kinetic_energy": "Ca 48%, Ga 21%, O 18%"}, {"frequency_cm-1": 116, "symmetry": "A1 (∥ c)", "relative_intensity": 0, "raman_active": true, "kinetic_energy": "Rh 35%, Ca 29%, O 20%"}, {"frequency_cm-1": 129, "symmetry": "B2 (∥ b)", "relative_intensity": 0, "raman_active": true, "kinetic_energy": "Rh 58%, O 21%, Ga 17%"}, {"frequency_cm-1": 131, "symmetry": "B1 (∥ a)", "relative_intensity": 4, "raman_active": true, "kinetic_energy": "Ca 49%, Rh 27%, O 24%"}, {"frequency_cm-1": 143, "symmetry": "A1 (∥ c)", "relative_intensity": 0, "raman_active": true, "kinetic_energy": "Ca 64%, O 24%"}, {"frequency_cm-1": 149, "symmetry": "B1 (∥ a)", "relative_intensity": 3, "raman_active": true, "kinetic_energy": "Ca 92%"}, {"frequency_cm-1": 149, "symmetry": "A2", "relative_intensity": null, "raman_active": true, "kinetic_energy": "Ca 88%"}, {"frequency_cm-1": 172, "symmetry": "B2 (∥ b)", "relative_intensity": 2, "raman_active": true, "kinetic_energy": "Ca 50%, Ga 21%, Rh 16%"}, {"frequency_cm-1": 187, "symmetry": "B1 (∥ a)", "relative_intensity": 2, "raman_active": true, "kinetic_energy": "Ga 62%, O 16%"}, {"frequency_cm-1": 191, "symmetry": "B2 (∥ b)", "relative_intensity": 3, "raman_active": true, "kinetic_energy": "Ga 49%, Ca 40%"}, {"frequency_cm-1": 193, "symmetry": "A2", "relative_intensity": null, "raman_active": true, "kinetic_energy": "Ga 56%, Rh 27%"}, {"frequency_cm-1": 195, "symmetry": "A1 (∥ c)", "relative_intensity": 21, "raman_active": true, "kinetic_energy": "Ca 50%, Ga 19%, Rh 17%"}, {"frequency_cm-1": 207, "symmetry": "B2 (∥ b)", "relative_intensity": 15, "raman_active": true, "kinetic_energy": "Ga 46%, Ca 30%, O 18%"}, {"frequency_cm-1": 221, "symmetry": "B2 (∥ b)", "relative_intensity": 15, "raman_active": true, "kinetic_energy": "Ca 61%, Rh 20%, O 16%"}, {"frequency_cm-1": 233, "symmetry": "A1 (∥ c)", "relative_intensity": 0, "raman_active": true, "kinetic_energy": "O 41%, Ga 28%, Ca 21%"}, {"frequency_cm-1": 236, "symmetry": "B2 (∥ b)", "relative_intensity": 3, "raman_active": true, "kinetic_energy": "Ca 76%"}, {"frequency_cm-1": 259, "symmetry": "A1 (∥ c)", "relative_intensity": 16, "raman_active": true, "kinetic_energy": "O 36%, Ga 25%, Ca 24%"}, {"frequency_cm-1": 267, "symmetry": "B1 (∥ a)", "relative_intensity": 0, "raman_active": true, "kinetic_energy": "O 91%"}, {"frequency_cm-1": 276, "symmetry": "A2", "relative_intensity": null, "raman_active": true, "kinetic_energy": "O 89%"}, {"frequency_cm-1": 294, "symmetry": "A1 (∥ c)", "relative_intensity": 4, "raman_active": true, "kinetic_energy": "Ca 64%, O 25%"}, {"frequency_cm-1": 303, "symmetry": "B2 (∥ b)", "relative_intensity": 0, "raman_active": true, "kinetic_energy": "Ca 50%, O 30%"}, {"frequency_cm-1": 304, "symmetry": "A1 (∥ c)", "relative_intensity": 12, "raman_active": true, "kinetic_energy": "Ca 67%, O 29%"}, {"frequency_cm-1": 309, "symmetry": "A2", "relative_intensity": null, "raman_active": true, "kinetic_energy": "O 79%, Ca 20%"}, {"frequency_cm-1": 313, "symmetry": "B1 (∥ a)", "relative_intensity": 42, "raman_active": true, "kinetic_energy": "O 76%, Ca 23%"}, {"frequency_cm-1": 327, "symmetry": "B2 (∥ b)", "relative_intensity": 1, "raman_active": true, "kinetic_energy": "O 77%, Ca 18%"}, {"frequency_cm-1": 372, "symmetry": "B2 (∥ b)", "relative_intensity": 24, "raman_active": true, "kinetic_energy": "O 86%"}, {"frequency_cm-1": 375, "symmetry": "A1 (∥ c)", "relative_intensity": 0, "raman_active": true, "kinetic_energy": "O 60%, Ca 27%"}, {"frequency_cm-1": 404, "symmetry": "B2 (∥ b)", "relative_intensity": 93, "raman_active": true, "kinetic_energy": "O 78%"}, {"frequency_cm-1": 411, "symmetry": "A1 (∥ c)", "relative_intensity": 0, "raman_active": true, "kinetic_energy": "O 91%", "motion": "stretches Ga–O"}, {"frequency_cm-1": 435, "symmetry": "B2 (∥ b)", "relative_intensity": 1, "raman_active": true, "kinetic_energy": "O 88%"}, {"frequency_cm-1": 439, "symmetry": "B1 (∥ a)", "relative_intensity": 100, "raman_active": true, "kinetic_energy": "O 77%, Rh 23%"}, {"frequency_cm-1": 442, "symmetry": "A1 (∥ c)", "relative_intensity": 26, "raman_active": true, "kinetic_energy": "O 80%, Rh 16%"}, {"frequency_cm-1": 459, "symmetry": "A2", "relative_intensity": null, "raman_active": true, "kinetic_energy": "O 81%, Rh 19%"}, {"frequency_cm-1": 474, "symmetry": "A2", "relative_intensity": null, "raman_active": true, "kinetic_energy": "O 98%"}, {"frequency_cm-1": 476, "symmetry": "A1 (∥ c)", "relative_intensity": 15, "raman_active": true, "kinetic_energy": "O 80%"}, {"frequency_cm-1": 482, "symmetry": "A1 (∥ c)", "relative_intensity": 4, "raman_active": true, "kinetic_energy": "O 85%"}, {"frequency_cm-1": 484, "symmetry": "B1 (∥ a)", "relative_intensity": 0, "raman_active": true, "kinetic_energy": "O 99%"}, {"frequency_cm-1": 484, "symmetry": "B2 (∥ b)", "relative_intensity": 29, "raman_active": true, "kinetic_energy": "O 83%"}, {"frequency_cm-1": 501, "symmetry": "A1 (∥ c)", "relative_intensity": 6, "raman_active": true, "kinetic_energy": "O 91%"}, {"frequency_cm-1": 506, "symmetry": "B2 (∥ b)", "relative_intensity": 7, "raman_active": true, "kinetic_energy": "O 91%"}, {"frequency_cm-1": 520, "symmetry": "A1 (∥ c)", "relative_intensity": 0, "raman_active": true, "kinetic_energy": "O 96%"}, {"frequency_cm-1": 521, "symmetry": "B2 (∥ b)", "relative_intensity": 0, "raman_active": true, "kinetic_energy": "O 93%"}, {"frequency_cm-1": 551, "symmetry": "B2 (∥ b)", "relative_intensity": 4, "raman_active": true, "kinetic_energy": "O 82%"}, {"frequency_cm-1": 601, "symmetry": "A2", "relative_intensity": null, "raman_active": true, "kinetic_energy": "O 88%", "motion": "stretches Ga–O"}, {"frequency_cm-1": 601, "symmetry": "B1 (∥ a)", "relative_intensity": 22, "raman_active": true, "kinetic_energy": "O 88%", "motion": "stretches Ga–O"}, {"frequency_cm-1": 608, "symmetry": "B2 (∥ b)", "relative_intensity": 0, "raman_active": true, "kinetic_energy": "O 97%"}, {"frequency_cm-1": 608, "symmetry": "A1 (∥ c)", "relative_intensity": 2, "raman_active": true, "kinetic_energy": "O 97%"}, {"frequency_cm-1": 653, "symmetry": "A1 (∥ c)", "relative_intensity": 17, "raman_active": true, "kinetic_energy": "O 91%", "motion": "stretches Ga–O"}, {"frequency_cm-1": 697, "symmetry": "B2 (∥ b)", "relative_intensity": 1, "raman_active": true, "kinetic_energy": "O 84%", "motion": "stretches Ga–O"}]}, "structure": {"cell": {"a": 3.219, "b": 12.875, "c": 10.188}, "sites": [["Ca", "4a", 0, 0.0976, 0], ["Ca", "4a", 0, 0.1455, 0.3691], ["Ga", "4a", 0, 0.466, 0.2206], ["Rh", "4a", 0, 0.2193, 0.642], ["O", "4a", 0, 0.0616, 0.6294], ["O", "4a", 0, 0.2726, 0.011], ["O", "4a", 0, 0.3085, 0.2651], ["O", "4a", 0, 0.3823, 0.6697], ["O", "4a", 0, 0.4961, 0.8931]], "relaxed_in": "r²SCAN", "starting_structure": "a calculated one from the Alexandria database"}, "ground_state": {"method": "r²SCAN", "program": "dft", "energy_above_hull_meV_per_atom": 28, "magnetic_order": "none"}, "notes_on_the_results": {"notes": ["The second strongest line, at 404 cm⁻¹, is 93% as strong as the strongest, so a small error could make them change places.", "The Born charges, as means over directions and each element's atoms, are 2.57 for Ca, 3.08 for Ga, 2.23 for Rh and −2.09 for O. A line's dipole needn't follow from the mean Born charges, since their principal values run from 2.40 to 4.04 for Ga, from 0.98 to 3.56 for Rh and from −3.64 to −1.17 for O."]}, "run_times": {"this_property": ["r²SCAN DFPT Γ-point phonons, permittivity and Born charges with their ground state (18 atoms, 96 k-points, further k-points of its own for the field's response): 91 s on 16 vCPUs (AMD EPYC)."]}}